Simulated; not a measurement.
{"formula": "Sr2Ca3Pt2", "space_group": "C2/m", "property": "Bader charges", "method": {"name": "r²SCAN, with Bader's analysis of the density", "program": "our DFT code", "known_error": "In our tests on over 100 crystals, our DFT code's and VASP's mean charges of an element differed by 0.01 e in the median, and by about 0.3 e at most, in perchlorates, where our DFT code's match a calculation with all the electrons."}, "notes": ["Sites are numbered by element in the order of the structure's list, and are given only where an element's atoms differ by 0.05 e or more.", "A Bader charge is not an oxidation state: in a salt it's usually smaller, and in an alloy it also counts how the atoms share the space.", "Our own script averages the atoms' charges, and gives any maximum of the density on a bond between two like atoms of a non-metal or metalloid to those atoms.", "Electrons between the atoms, as in an electride, count as an atom's unless the density has a maximum there.", "The values leave out spin–orbit coupling."], "values": {"mean_charges_e": {"Sr": 1.13, "Ca": 0.96, "Pt": -2.57}, "charges_of_unlike_sites_e": {"Ca1": 1.02, "Ca2": 0.93}, "mean_basin_volumes_Å3": {"Sr": 25.2, "Ca": 23.3, "Pt": 49.7}}, "structure": {"cell": {"a": 12.849, "b": 4.217, "c": 8.879, "beta": 114.11}, "sites": [["Sr", "4i", 0.3363, 0, 0.1934], ["Ca", "2a", 0, 0, 0], ["Ca", "4i", 0.1329, 0, 0.4292], ["Pt", "4i", 0.3314, 0, 0.7788]], "relaxed_in": "r²SCAN", "starting_structure": "a calculated one from the Alexandria database"}, "ground_state": {"method": "r²SCAN", "program": "our DFT code", "energy_above_hull_meV_per_atom": 37, "magnetic_order": "none"}, "run_times": {"this_property": ["Our DFT code, r²SCAN single point with Bader charges (7 atoms, 432 k-points): 10 s on 16 vCPUs (AMD EPYC)."]}}